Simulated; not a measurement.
{"formula": "TiTaZn2", "space_group": "P4mm", "property": "magnetic ground state among collinear orders", "method": {"name": "r²SCAN", "program": "dft", "known_error": "On metals with no moment on V to Ni or in an f shell in our tests, it told rightly whether a magnet has a net moment or is an antiferromagnet in 4 of 7, gave moments to 7 of 18 that have no magnetic order, and made weak magnets' moments several times too large. Its competing phases and elements may have used any of our builds. Put on one zero, their energies agreed within 0.13 meV per atom in nine of ten, but about one magnetic run in fifty ended in another state."}, "notes": ["The moments are spins alone, and a site's is that within a sphere whose radius is about 0.4 of its atom's shortest bond.", "The values with spin–orbit coupling rest on a further run, with no atom moved and the spins started along c. All the others leave it out.", "The polarisation is averaged over about 0.1 eV.", "r²SCAN can give a metal moments that are too large, or that the real one lacks, and can choose the wrong order."], "caution": "Some of these results are doubtful; see the notes after them.", "values": {"magnetic_order": "ferromagnetic", "kind_of_order_is_decided_in_this_method": false, "net_moment_μB_per_formula_unit": 0.76, "magnetisation_T": 0.14, "site_moments_μB": {"Ti": 0.63}, "spin_polarisation_at_fermi_level_percent": 21, "with_spin_orbit": {"sizes_of_spin_moments_μB": {"Ti": 0.62}, "net_spin_moment_μB_per_formula_unit": 0.77}, "without_it_on_the_same_k_points": {"sizes_of_spin_moments_μB": {"Ti": 0.63}, "net_spin_moment_μB_per_formula_unit": 0.77}, "list_of_orders": [{"order": "parallel spins", "energy_meV_per_magnetic_atom": 0}, {"order": "spins opposed in none of the Ti–Ti pairs at 2.80 Å, none at 3.97 Å and all at 7.99 Å", "energy_meV_per_magnetic_atom": 1.0}, {"order": "spins opposed in 1/4 of the Ti–Ti pairs at 2.80 Å, half at 3.97 Å and none at 7.99 Å", "energy_meV_per_magnetic_atom": 16.5}, {"order": "spins opposed in half of the Ti–Ti pairs at 2.80 Å, all at 3.97 Å and all at 7.99 Å (0.5 μB on Ti)", "energy_meV_per_magnetic_atom": 37}]}, "structure": {"cell": {"a": 2.806, "c": 7.976}, "sites": [["Ti", "1a", 0, 0, 0], ["Ta", "1b", 0.5, 0.5, 0.2837], ["Zn", "1a", 0, 0, 0.5363], ["Zn", "1b", 0.5, 0.5, 0.7529]], "relaxed_in": "r²SCAN", "starting_structure": "a calculated one from the Alexandria database"}, "ground_state": {"method": "r²SCAN", "program": "dft", "energy_above_hull_meV_per_atom": 114}, "notes_on_the_results": {"notes": ["By their coarse meshes of k-points, the list's energies can be several meV off.", "The magnetic order is undecided, since the lowest states are too close to rank with confidence. One of them has opposed spins and no net moment, and the values are for another.", "This is the lowest state found from ten collinear starts. The list's distances and energies, per Ti, are from rougher runs with fewer k-points, on the structure relaxed from parallel spins. With the full k-points, and relaxed only where that promised a gain, the best other state lies 0.5 meV per Ti higher. The list leaves out further states, from +40 up."]}}